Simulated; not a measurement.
{"formula": "La2Si", "space_group": "P-62m", "property": "magnetic ground state among collinear orders", "method": {"name": "r²SCAN", "program": "dft", "known_error": "On metals with no moment on V to Ni or in an f shell in our tests, it told rightly whether a magnet has a net moment or is an antiferromagnet in 4 of 7, gave moments to 7 of 18 that have no magnetic order, and made weak magnets' moments several times too large. Its competing phases and elements may have used any of our builds. Put on one zero, their energies agreed within 0.13 meV per atom in nine of ten, but about one magnetic run in fifty ended in another state."}, "notes": ["The moments are spins alone, and a site's is that within a sphere whose radius is about 0.4 of its atom's shortest bond.", "A label such as La1 counts that element's sites, in the structure's order."], "caution": "Some of these results are doubtful; see the notes after them.", "structure": {"cell": {"a": 8.306, "c": 4.434}, "sites": [["La", "3f", 0.4172, 0, 0], ["La", "3g", 0.7374, 0, 0.5], ["Si", "1a", 0, 0, 0], ["Si", "2d", "1/3", "2/3", 0.5]], "relaxed_in": "r²SCAN", "starting_structure": "a calculated one from the Alexandria database"}, "values": {"magnetic_order": "antiferromagnetic", "kind_of_order_is_decided_in_this_method": true, "net_moment_μB_per_formula_unit": 0.0, "site_moments_μB": {"La1": [0.27, -0.27, 0.17, -0.17]}, "list_of_orders": [{"order": "the ground state's order (spins opposed in 2/3 of the La1–La1 pairs at 4.24 Å)", "energy_meV_per_magnetic_atom": -3.3}, {"order": "parallel spins (0.1 μB on La)", "energy_meV_per_magnetic_atom": 0}, {"order": "no moments", "energy_meV_per_magnetic_atom": 4.7}]}, "ground_state": {"method": "r²SCAN", "program": "dft", "energy_above_hull_meV_per_atom": 6}, "notes_on_the_results": {"notes": ["By their coarse meshes of k-points, the list's energies can be several meV off.", "Spins are opposed in 2/3 of the La1–La1 pairs at 4.32 Å and in none at 4.43 Å. The spins form alternating (100) layers, 1.2 to 3.0 Å apart. DFT often gives a metal weak moments that the real one lacks, so this one's may not be real.", "This is the lowest state found from nine collinear starts. The list's distances and energies, per magnetic atom, are from rougher runs with fewer k-points, on the structure relaxed from parallel spins. With the two compared states relaxed and with the full k-points, this state lies 11.7 meV per magnetic atom below parallel spins. The atoms that count as magnetic here are half of the La.", "In its magnetic order, a distortion shifts atoms by up to 0.02 Å, which is averaged out in the structure that is given."]}}